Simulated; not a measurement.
{"formula": "FeAlSi", "space_group": "I4mm", "property": "relaxed structure and formation energy", "method": {"name": "r²SCAN", "program": "dft", "known_error": "On magnetic metals in our tests, it missed measured formation enthalpies by 0.08 eV per atom and volumes by 2% on average. Its competing phases and elements may have used one too. Put on one zero, their energies agreed within 0.13 meV per atom in nine of ten, but about one magnetic run in fifty ended in another state."}, "notes": ["A learned potential took the relaxation's first steps, and DFT finished it. No distortion of lower symmetry was looked for, except any that an order of spins or orbitals brings, so the crystal may be unstable against one.", "The hull is built from a list of measured and predicted phases of these elements, in the same method. Most of those were relaxed by a learned potential and then loosely by DFT, which in a few left the potential's cell as it was.", "In our tests the cohesive energies of 22 transition metals missed by 0.4 eV per atom on average, and a compound carries its elements' errors in proportion.", "The states at the Fermi level are averaged over about 0.1 eV.", "The formation energy is relative to ferromagnetic bcc Fe, fcc Al and diamond Si.", "Our list of phases has no other structure of this formula, so none was compared.", "r²SCAN puts the magnetic metals Cr, Fe and Co too low in energy beside many of their compounds, so one that has been made can seem unstable, most of all where that element is among its competing phases. In our tests, the formation energies of CoSb, Co₂P, Zr₂Co, HfCo₂, FeGe, FeSi and Cr₃Si lay about 0.1 to 0.2 eV per atom above measured ones, but those of Pt's alloys with Cr or Fe (CrPt₃, FePt, FePt₃ and Fe₃Pt) lay about as far below.", "r²SCAN can give a metal moments that are too large, or that the real one lacks, and can choose the wrong order."], "caution": "Some of these results are doubtful; see the notes after them.", "structure": {"cell": {"a": 3.051, "c": 7.784}, "sites": [["Fe", "2a", 0, 0, 0], ["Al", "2a", 0, 0, 0.3273], ["Si", "2a", 0, 0, 0.6426]], "relaxed_in": "r²SCAN", "before_relaxation": {"source": "a calculated one from the Alexandria database", "space_group": "I4mm", "cell": {"a": 3.075, "c": 7.809}, "sites": [["Fe", "2a", 0, 0, 0], ["Al", "2a", 0, 0, 0.3265], ["Si", "2a", 0, 0, 0.6437]]}}, "values": {"formation_energy_eV_per_atom": -0.235, "energy_above_hull_meV_per_atom": 39, "cohesive_energy_eV_per_atom": 4.54, "band_gap_eV": 0.0, "states_at_fermi_level_per_eV_per_atom": 0.18, "unenhanced_sommerfeld_coefficient_mJ_per_K2_per_mol_of_atoms": 0.43, "density_g_per_cm3": 5.08, "volume_Å3_per_atom": 12.07, "magnetic_order": "antiferromagnetic", "kind_of_order_is_decided_in_this_method": false, "net_moment_μB_per_formula_unit": 0.0, "dimensions_of_bonding": 3, "is_polar": true, "nearest_neighbours_Å": {"Fe–Si": 2.43, "Al–Si": 2.45}, "neighbours": {"Fe": "5 Si (4 at 2.43 and 1 at 2.78 Å) and 5 Al (4 at 2.54 and 1 at 2.55 Å)", "Al": "5 Si (1 at 2.45 and 4 at 2.59 Å), 5 Fe (4 at 2.54 and 1 at 2.55 Å) and 4 Al at 3.05 Å", "Si": "5 Fe (4 at 2.43 and 1 at 2.78 Å) and 5 Al (1 at 2.45 and 4 at 2.59 Å)"}, "shortest_distances_of_other_pairs_Å": {"Fe–Fe": 3.05, "Si–Si": 3.05}, "lowest_mixture_of_other_formulas": [{"formula": "Fe3Al2Si3", "space_group": "P-1", "share_of_atoms": 0.627, "formation_energy_eV_per_atom": -0.291, "structure_is_from": "the Materials Project"}, {"formula": "Fe3Al9Si", "space_group": "P6_3/mmc", "share_of_atoms": 0.255, "formation_energy_eV_per_atom": -0.227, "structure_is_by_analogy": true}, {"formula": "FeSi2", "space_group": "Cmce", "share_of_atoms": 0.118, "formation_energy_eV_per_atom": -0.284, "structure_is_from": "the Materials Project"}], "energy_above_that_mixture_meV_per_atom": 39}, "notes_on_the_results": {"notes": ["The magnetic order is undecided, since the lowest states are too close to rank with confidence."]}, "run_times": {"relaxation_and_ground_state": ["The learned potential PET-OMat, first guess at the structure, which DFT may not use (3 atoms): 8 s on 4 vCPUs (AMD EPYC).", "r²SCAN single point, 17 runs: from 4 s (3 atoms, 243 k-points, spin-polarised) to 20 s (6 atoms, 576 k-points, spin-polarised, light settings) on 4 vCPUs (AMD EPYC), summing to 3.2 min.", "r²SCAN single point, 4 runs (spin-polarised): from 12 s (12 atoms, 432 k-points, light settings) to 13 s (6 atoms, 3,456 k-points) on 16 vCPUs (AMD EPYC), summing to 50 s.", "r²SCAN relaxation, 2 runs (spin-polarised): 12 s (3 atoms, 972 k-points, 5 steps) and 14 s (6 atoms, 486 k-points, 4 steps) on 4 vCPUs (AMD EPYC).", "r²SCAN relaxation, 3 runs (spin-polarised, 5 steps): from 12 s (6 atoms, 560 k-points) to 19 s (3 atoms, 6,561 k-points) on 16 vCPUs (AMD EPYC), summing to 44 s.", "r²SCAN single point with band energies (6 atoms, 3,456 k-points, bands at 270 k-points, spin-polarised): 16 s on 16 vCPUs (AMD EPYC).", "Together these used 44 vCPU-minutes."]}}